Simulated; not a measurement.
{"title": "Condensation, on hydroxylated wurtzite ZnO(0001), with 5.6 bridging OH per nm²: first ZnMe₂ binds at O–H and loses Me as CH₄; then H₂O replaces the grafted group's Me with OH, releasing CH₄; and in this step the grafted group loses OH as H₂O to another O–H", "sort": "condensation", "process": "Steps of this sort occur in a film's cross-linking during atomic layer deposition. These molecules and this surface are one of many combinations that were calculated for comparison, and need not be a working process.", "equation": "O–H* + O–Zn(OH)* → (O)₂Zn* + H₂O", "notation": "A star marks what is bound to the surface. The atoms before a grafted atom count the surface's hydrogens that its ligands have taken, and it may be bonded to more. Me is methyl.", "surface": "hydroxylated wurtzite ZnO(0001), with 5.6 bridging OH per nm², carrying the product of O–H* + ZnMe₂ → O–ZnMe* + CH₄, and then of O–ZnMe* + H₂O → O–Zn(OH)* + CH₄. Its Zn atom is bonded to one O and one OH of the face's own", "molecules": ["ZnMe₂, dimethylzinc", "H₂O, water"], "series": [{"series": "on several surfaces: first ZnMe₂ binds at X–H and loses Me as CH₄; then H₂O replaces the grafted group's Me with OH, releasing CH₄; and in this step the grafted group loses OH as H₂O to another X–H", "what_changes": "the surface", "here": "hydroxylated wurtzite ZnO(0001), with 5.6 bridging OH per nm²"}], "method": {"slab": "The slab was cut from the bulk crystal, with 4 bilayers, of which the lowest 2 are held. It has one OH for every two top Zn, at places that were sought with the learned potential PET-MAD and ranked in r²SCAN+rVV10. Its back has H on half of the O, which fills its bands. The cell has r²SCAN+rVV10's own lattice constants. The slab is undoped, so the field of the crystal's spontaneous polarisation isn't screened by carriers. For this record DFT relaxed all but the 54 held atoms of the slab's 116 (Zn₄₉H₁₂O₅₅), in a periodic cell of 11.17 by 11.17 Å at 120° (1.08 nm²) that is 27.5 Å high.", "dft": "Plane-wave PAW DFT in our DFT code, with a cutoff of 540 eV (around which the plane waves fade out), the Γ point alone, Gaussian smearing of 0.01 eV and a dipole correction. Each gas is one molecule in a box, at the same cutoff. Structures were converged on r²SCAN+rVV10's own forces, to 0.03 eV/Å unless a doubt says otherwise, by our optimiser, in which a learned potential only chooses the next point. Each energy is then a single point with a search for lower electronic states, magnetic ones included. The values in HSE06-D3(BJ), rev-vdW-DF2, RPBE and ωB97M-V are such single points on r²SCAN+rVV10's structures, and not those methods' own minima or saddles. RPBE has no dispersion term, so can put a state that dispersion binds, as it does a large adsorbed molecule, far too high.", "search": "Paths were searched with the potential PET-MAD (PET-MAD-S 1.6, learned from r²SCAN without spin), with D3(BJ) added. From 3 choices of reacting atoms it relaxed 224 poses with the bonds half made, tried to climb from 32 of them to saddles, and drove the bonds from 20 other starts, and found 9 paths, repeats included. The choices were of these sorts: at an OH bonded to two Zn, with that group's own hydrogen; at an OH bonded to three Zn, with that group's own hydrogen. A second learned potential made 147 further searches for saddles. The path that is given began as the second potential's proposal. 6 of the lowest paths were then tried in DFT. The record gives one that runs downhill from the gas if there is one, and otherwise the lowest, preferring those without side reactions. Each saddle has a negative curvature in DFT, and was followed down on both sides. A lower path, or another reaction altogether, may exist.", "zero_point_terms": "They are harmonic, from the vibrations of 15 atoms at and around the reacting bonds, with all the others held. Each is for r²SCAN+rVV10's own states, and needn't suit a method whose value is between others.", "warnings": "The optimiser's points go through the program's interface for dynamics, which can warn of a trajectory's energy whenever the search jumps to an unrelated structure. A real change of electronic state at a given structure shows against its single point, and is then listed as a doubt."}, "known_errors": ["This sort of step hasn't been checked against measurements. Where 17 of our saddles' energies from the gas were set against experiments, mostly for small molecules on silicon and metals, r²SCAN+rVV10 was off by 0.38 eV on average (70% of their mean size), and too low in 16. On the same structures the error was 0.30 eV (55%) in rev-vdW-DF2, 0.28 eV (51%) in RPBE.", "In 97 random steps of this kind, searched with one potential, a second search with twice the tries found a path more than 0.1 eV lower, or one with no barrier, in 16, where barriers averaged 0.9 eV. Three slower ones hadn't ended, and neither search can find a mechanism that wasn't among its routes.", "On our structures, mostly of non-metals, VASP's single points repeated 133 of r²SCAN+rVV10's barriers to 0.008 eV on average (1% of their mean size), and 159 reaction energies to 0.012 eV (1%). A finer k-mesh moved such values by under 0.01 eV on average (under 1%), and by 0.17 eV at most.", "Energies are electronic ones, extrapolated to no smearing, with no zero-point, thermal or entropy terms and no spin–orbit coupling. They hold for this slab and coverage, and the slab's size wasn't varied for this case."], "doubts": ["Some of these results are doubtful; see the notes after them."], "reacting_bonds": {"site_and_mechanism": "at an OH bonded to three Zn, with that group's own hydrogen", "bonds_to_form": ["H113–O115", "Zn114–O108"], "bonds_to_break": ["O108–H113"], "bonds_free_to_break_or_stay": ["Zn97–O115", "Zn114–O115"]}, "outcome": "One saddle was found on the path. The path's largest rise is from the surface before the step to the products apart.", "values": [{"quantity": "barrier", "definition": "The energy of the saddle less that of the surface before the step. The path itself starts 0.38 eV above the latter, and no barrier between those two was calculated.", "eV": {"r²SCAN+rVV10": 1.16, "HSE06-D3(BJ)": 1.2, "rev-vdW-DF2": 1.02, "RPBE": 0.93, "ωB97M-V": 1.31}, "agreement": "The slab's 4 methods with dispersion span 0.29 eV, or 25% of r²SCAN+rVV10's value.", "zero_point_term_to_add_eV": {"r²SCAN+rVV10": 0.01}}, {"quantity": "reverse barrier", "definition": "The energy of the saddle less that of the path's end.", "eV": {"r²SCAN+rVV10": 0.0, "HSE06-D3(BJ)": -0.01, "rev-vdW-DF2": -0.02, "RPBE": -0.03, "ωB97M-V": 0.02}, "agreement": "The slab's 4 methods with dispersion lie on both sides of zero, and span 0.04 eV.", "zero_point_term_to_add_eV": {"r²SCAN+rVV10": -0.01}}, {"quantity": "largest rise", "definition": "Each method's own largest rise from one state to a later one, between the reactants and the products, among the states that it calculated. In r²SCAN+rVV10 it's from the surface before the step to the products apart.", "eV": {"r²SCAN+rVV10": 2.03, "HSE06-D3(BJ)": 2.02, "rev-vdW-DF2": 1.89, "RPBE": 1.54, "ωB97M-V": 2.08}, "agreement": "The slab's 4 methods with dispersion span 0.19 eV, or 9% of r²SCAN+rVV10's value.", "zero_point_term_to_add_eV": {"r²SCAN+rVV10": -0.1}}, {"quantity": "reaction energy", "definition": "The energy of the products apart less that of the surface before the step. It's negative where the step releases energy. The surface after was relaxed from this path's end, and may not be in its lowest form.", "eV": {"r²SCAN+rVV10": 2.03, "HSE06-D3(BJ)": 2.02, "rev-vdW-DF2": 1.89, "RPBE": 1.54, "ωB97M-V": 2.08}, "agreement": "The slab's 4 methods with dispersion agree on the sign, and span 0.19 eV, or 9% of r²SCAN+rVV10's value. RPBE, without dispersion, has the same sign as r²SCAN+rVV10.", "zero_point_term_to_add_eV": {"r²SCAN+rVV10": -0.1}}, {"quantity": "reaction energy to the lowest product found", "definition": "The same equation's energy, to the lowest product of a separate search over sites and conformers, which a learned potential proposed and DFT relaxed. No path to that product was calculated. This case's series take this value. Its route or site, before it relaxed: at an OH bonded to three Zn, with that group's own hydrogen. In it Zn97 is bonded to O79, O85, O88 and O103; O107 is bonded to Zn114, Zn95, Zn93 and Zn100; Zn114 is bonded to O103, O107 and O106.", "eV": {"r²SCAN+rVV10": 1.88, "HSE06-D3(BJ)": 1.89, "rev-vdW-DF2": 1.68, "RPBE": 1.31, "ωB97M-V": 1.92}, "agreement": "The slab's 4 methods with dispersion agree on the sign, and span 0.24 eV, or 13% of r²SCAN+rVV10's value. RPBE, without dispersion, has the same sign as r²SCAN+rVV10."}, {"quantity": "reaction energy before anything leaves", "definition": "The energy of the path's end less that of the surface before the step.", "eV": {"r²SCAN+rVV10": 1.16, "HSE06-D3(BJ)": 1.21, "rev-vdW-DF2": 1.04, "RPBE": 0.97, "ωB97M-V": 1.29}, "agreement": "The slab's 4 methods with dispersion agree on the sign, and span 0.25 eV, or 22% of r²SCAN+rVV10's value. RPBE, without dispersion, has the same sign as r²SCAN+rVV10.", "zero_point_term_to_add_eV": {"r²SCAN+rVV10": 0.02}}, {"quantity": "desorption energy of what leaves", "definition": "The energy of the products apart less that of the path's end. It includes the surface's relaxation afterwards, and no barrier to it was searched for.", "eV": {"r²SCAN+rVV10": 0.87, "HSE06-D3(BJ)": 0.82, "rev-vdW-DF2": 0.85, "RPBE": 0.57, "ωB97M-V": 0.79}, "agreement": "The slab's 4 methods with dispersion agree on the sign, and span 0.08 eV, or 9% of r²SCAN+rVV10's value. RPBE, without dispersion, has the same sign as r²SCAN+rVV10.", "zero_point_term_to_add_eV": {"r²SCAN+rVV10": -0.12}}], "rate_constants": {"about": "log₁₀ of rates in s⁻¹ over one saddle at one site, by harmonic transition-state theory. Each takes its method's energies, and r²SCAN+rVV10's quantum vibrations of the atoms that the zero-point terms cover, with those under 50 cm⁻¹ raised to that. The spread is that of the methods with dispersion. It isn't the whole error, since tunnelling, other paths, anharmonic motion and the other atoms' entropy are left out. None is given where a barrier is too low for the theory, or from a molecule that the method binds by under 3kT. They haven't been checked against measurements, and aren't rates of growth or etching.", "tables": [{"of": "From the surface before the step over the saddle. The products lie above this saddle, so the whole step can be far slower.", "rates": [{"celsius": 100, "log10_per_second": {"r²SCAN+rVV10": -3.5, "HSE06-D3(BJ)": -4.0, "rev-vdW-DF2": -1.5, "RPBE": -0.4, "ωB97M-V": -5.5}, "spread_in_decades": 4.0}, {"celsius": 200, "log10_per_second": {"r²SCAN+rVV10": -0.2, "HSE06-D3(BJ)": -0.5, "rev-vdW-DF2": 1.4, "RPBE": 2.3, "ωB97M-V": -1.7}, "spread_in_decades": 3.1}, {"celsius": 300, "log10_per_second": {"r²SCAN+rVV10": 2.0, "HSE06-D3(BJ)": 1.7, "rev-vdW-DF2": 3.3, "RPBE": 4.0, "ωB97M-V": 0.7}, "spread_in_decades": 2.6}, {"celsius": 400, "log10_per_second": {"r²SCAN+rVV10": 3.5, "HSE06-D3(BJ)": 3.2, "rev-vdW-DF2": 4.6, "RPBE": 5.2, "ωB97M-V": 2.4}, "spread_in_decades": 2.2}]}]}, "states": {"about": "All of these are r²SCAN+rVV10's, unless a key names another method. An atom's number is its place in the cell, and a bonded neighbour is any atom within about 1.3 times the sum of the covalent radii, which at a saddle can be a mere contact. Energies count from the surface before the step, with any arriving gas far away. An imaginary wavenumber is from DFT's curvature along a direction that the optimiser's model gave, so its size is a lower limit. Stiff vibrations are the harmonic ones above 1300 cm⁻¹, of the atoms around the reacting bonds alone. A slab's gap and edges are those of the whole thin slab at its k-points, surface states and underside included, so they aren't the material's own. Where a molecule has no bound empty level, its LUMO is a state of its box. The dipole is the whole cell's, and is positive where its positive end is on top.", "in_order": [{"state": "the surface before the step", "is": "a minimum", "energy_eV": 0.0, "lengths_Å": {"H113–O115": 3.61, "Zn114–O108": 4.98, "O108–H113": 0.96, "Zn97–O115": 2.06, "Zn114–O115": 1.94}, "stiff_vibrations_per_cm": [3757, 3819, 3824], "bonded_neighbours_Å": {"Zn97": "O88 1.92, O79 1.93, O85 1.99, O115 2.06", "O108": "H113 0.96, Zn101 2.12, Zn91 2.15, Zn96 2.24", "H113": "O108 0.96", "Zn114": "O103 1.82, O106 1.93, O115 1.94", "O115": "H116 0.96, Zn114 1.94, Zn97 2.06"}, "bader_charges_e": {"Zn97": 1.27, "O108": -1.25, "H113": 0.55, "Zn114": 1.24, "O115": -1.24}, "gap_eV": {"r²SCAN+rVV10": 1.58, "HSE06-D3(BJ)": 2.87}, "band_edges_from_the_vacuum_eV": {"r²SCAN+rVV10": {"highest_filled": -4.85, "lowest_empty": -3.27}, "HSE06-D3(BJ)": {"highest_filled": -5.63, "lowest_empty": -2.75}}, "dipole_e_Å": -0.02}, {"state": "the path's start", "is": "a minimum", "energy_eV": 0.38, "lengths_Å": {"H113–O115": 2.25, "Zn114–O108": 2.39, "O108–H113": 0.97, "Zn97–O115": 4.59, "Zn114–O115": 1.83}, "other_bonds_since_the_reactants": "Zn91–O103, Zn96–O106, Zn97–O103 and Zn100–O103 formed, and Zn92–O103 and Zn95–O103 parted"}, {"state": "the saddle", "is": "a saddle", "energy_eV": 1.16, "lengths_Å": {"H113–O115": 1.02, "Zn114–O108": 2.26, "O108–H113": 1.58, "Zn97–O115": 4.78, "Zn114–O115": 2.04}, "angles_deg": {"O108–H113–O115": 144, "Zn97–O115–H113": 76, "Zn114–O115–H113": 79, "H113–O108–Zn114": 64, "O115–Zn114–O108": 70}, "imaginary_wavenumber_per_cm": 48, "stiff_vibrations_per_cm": [1683, 2702, 3463, 3814], "bonded_neighbours_Å": {"Zn97": "O88 1.95, O103 1.97, O79 1.98, O85 1.98", "O108": "Zn101 2.01, Zn96 2.05, Zn91 2.11, Zn114 2.26", "H113": "O115 1.02", "Zn114": "O103 1.86, O106 2.00, O115 2.04, O108 2.26", "O115": "H116 0.98, H113 1.02, Zn114 2.04"}, "bader_charges_e": {"Zn97": 1.28, "O108": -1.29, "H113": 0.63, "Zn114": 1.27, "O115": -1.23}, "gap_eV": {"r²SCAN+rVV10": 1.3, "HSE06-D3(BJ)": 2.47}, "dipole_e_Å": -0.53, "other_bonds_since_the_reactants": "Zn91–O103 and Zn97–O103 formed, and Zn92–O103, Zn95–O103 and Zn96–O104 parted"}, {"state": "the path's end", "is": "a minimum", "energy_eV": 1.16, "lengths_Å": {"H113–O115": 0.99, "Zn114–O108": 2.12, "O108–H113": 1.77, "Zn97–O115": 4.84, "Zn114–O115": 2.09}, "stiff_vibrations_per_cm": [1690, 3221, 3384, 3812], "bonded_neighbours_Å": {"Zn97": "O88 1.95, O103 1.97, O79 1.98, O85 1.99", "O108": "Zn101 2.02, Zn96 2.06, Zn114 2.12, Zn91 2.12", "H113": "O115 0.99", "Zn114": "O103 1.88, O106 2.02, O115 2.09, O108 2.12", "O115": "H116 0.99, H113 0.99, Zn114 2.09"}, "bader_charges_e": {"Zn97": 1.28, "O108": -1.29, "H113": 0.62, "Zn114": 1.27, "O115": -1.22}, "gap_eV": {"r²SCAN+rVV10": 1.26, "HSE06-D3(BJ)": 2.43}, "dipole_e_Å": -0.52, "other_bonds_since_the_reactants": "Zn91–O103 and Zn97–O103 formed, and Zn92–O103, Zn95–O103 and Zn96–O104 parted"}, {"state": "the surface after the step", "is": "a minimum", "lengths_Å": {"Zn114–O108": 1.92}, "stiff_vibrations_per_cm": [3794], "bonded_neighbours_Å": {"Zn97": "O88 1.93, O85 1.97, O79 1.98, O103 2.01", "O108": "Zn114 1.92, Zn101 2.06, Zn96 2.10, Zn91 2.19", "Zn114": "O103 1.89, O108 1.92, O106 1.97"}, "bader_charges_e": {"Zn97": 1.27, "O108": -1.27, "Zn114": 1.22}, "gap_eV": {"r²SCAN+rVV10": 1.37, "HSE06-D3(BJ)": 2.59}, "band_edges_from_the_vacuum_eV": {"r²SCAN+rVV10": {"highest_filled": -5.06, "lowest_empty": -3.7}, "HSE06-D3(BJ)": {"highest_filled": -5.77, "lowest_empty": -3.18}}, "dipole_e_Å": -0.28, "other_bonds_since_the_reactants": "Zn91–O103, Zn97–O103 and Zn100–O103 formed, and Zn92–O103 and Zn95–O103 parted"}, {"state": "the leaving gas", "is": "a molecule of H₂O", "lengths_Å": {"H113–O115": 0.96}, "stiff_vibrations_per_cm": [1642, 3810, 3912], "bonded_neighbours_Å": {"H113": "O115 0.96", "O115": "H116 0.96, H113 0.96"}, "bader_charges_e": {"H113": 0.57, "O115": -1.14}, "homo_lumo_gap_eV": {"r²SCAN+rVV10": 7.22, "HSE06-D3(BJ)": 7.97}}]}, "structures": {"about": "Positions in Å of the reacting groups and the atoms that hold them, with the vacuum along +z. The slab is periodic in its plane, so two bonded atoms may be printed a cell apart. The minima and saddles are r²SCAN+rVV10's.", "the path's start": "O79 -3.92 9.41 14.68; O85 -1.00 8.13 14.81; O88 -0.94 11.13 14.63; Zn91 -4.61 11.14 15.44; Zn96 -4.90 7.88 15.63; Zn97 -2.08 9.70 15.34; Zn101 -7.29 9.68 15.39; O103 -2.92 10.99 16.68; O106 -2.98 7.80 16.91; O108 -5.79 9.52 16.80; H113 -5.99 9.31 17.73; Zn114 -3.61 9.68 17.77; O115 -4.38 8.89 19.23; H116 -4.23 9.33 20.07", "the saddle": "O79 -3.78 9.47 14.56; O85 -0.95 8.10 14.82; O88 -0.93 11.13 14.58; Zn91 -4.61 10.99 15.63; Zn96 -4.97 8.07 15.26; Zn97 -1.99 9.70 15.37; Zn101 -7.29 9.68 15.45; O103 -2.90 10.59 16.88; O106 -2.53 7.40 17.20; O108 -5.66 9.45 16.60; H113 -5.69 8.68 17.99; Zn114 -3.65 9.03 17.54; O115 -5.12 8.12 18.63; H116 -5.27 7.23 18.23", "the path's end": "O79 -3.78 9.46 14.56; O85 -0.95 8.11 14.82; O88 -0.93 11.12 14.59; Zn91 -4.61 11.01 15.60; Zn96 -4.97 8.06 15.25; Zn97 -2.00 9.70 15.39; Zn101 -7.28 9.67 15.45; O103 -2.92 10.63 16.86; O106 -2.60 7.46 17.17; O108 -5.64 9.45 16.61; H113 -5.76 8.61 18.15; Zn114 -3.76 9.08 17.49; O115 -5.14 8.03 18.67; H116 -5.28 7.18 18.19"}, "notes_on_the_results": {"doubts": ["The step draws O106 and O108, which are to hold Zn114, from 5.1 to 3.4 Å apart. Its energies include any strain of that, and may be far lower at a closer pair."]}, "run_times": ["search for the lowest product with the learned potential PET-MAD and D3(BJ), 3 runs (116 to 123 atoms): 441 to 485 s each on 16 vCPUs (AMD EPYC).", "first guesses at the step's saddles with the learned potential PET-MAD and D3(BJ), 3 runs (116 to 123 atoms): 353 to 727 s each on 16 vCPUs (AMD EPYC).", "relaxations with a learned potential, and not DFT, 3 runs (113 to 118 atoms): 12 to 45 s each on one shared H100.", "checks of the proposed structures with the learned potential PET-MAD and D3(BJ), 4 runs (116 to 123 atoms): 33 to 143 s each on 8 vCPUs (AMD EPYC, Intel Xeon).", "r²SCAN+rVV10 relaxation in our DFT code, with the learned potential PET-MAD choosing the steps, 16 runs (113 to 118 atoms): 33 to 137 s each on 16 vCPUs (AMD EPYC, Intel Xeon).", "r²SCAN+rVV10 single point in our DFT code, with a search for lower electronic states, 19 runs (113 to 118 atoms): 41 to 233 s each on 16 vCPUs (AMD EPYC, Intel Xeon).", "r²SCAN+rVV10 relaxation of a molecule in our DFT code, with the learned potential PET-MAD choosing the steps, 3 runs (3 to 9 atoms): 12 to 46 s each on 8 vCPUs (AMD EPYC, Intel Xeon).", "r²SCAN+rVV10 single point of a molecule in our DFT code, with a search for lower electronic states, 3 runs (3 to 9 atoms): 15 to 46 s each on 8 vCPUs (AMD EPYC, Intel Xeon).", "search for the step's paths with the learned potential PET-MAD and D3(BJ) (116 atoms): 4,855 s on 16 vCPUs (Intel Xeon).", "searches for saddles and their ends with a learned potential, and not DFT, 3 runs (116 atoms): 33 to 435 s each on one shared H100.", "turning groups about their bonds, with no energies: 2 s on 4 vCPUs (AMD EPYC).", "r²SCAN+rVV10 search for saddles and their ends in our DFT code, with the learned potential PET-MAD choosing the steps (116 atoms): 778 s on 16 vCPUs (AMD EPYC).", "rev-vdW-DF2 single point in our DFT code, with a search for lower electronic states, 2 runs (113 to 116 atoms): 42 to 48 s each on 16 vCPUs (AMD EPYC, Intel Xeon).", "RPBE single point in our DFT code, with a search for lower electronic states, 2 runs (113 to 116 atoms): 38 to 45 s each on 16 vCPUs (AMD EPYC, Intel Xeon).", "HSE06-D3(BJ) single point in our DFT code, with a search for lower electronic states, 2 runs (113 to 116 atoms): 280 to 593 s each on 16 vCPUs (Intel Xeon).", "ωB97M-V single point in our DFT code, with a search for lower electronic states, 2 runs (113 to 116 atoms): 910 to 999 s each on 16 vCPUs (Intel Xeon).", "rev-vdW-DF2 single point of a molecule in our DFT code, with a search for lower electronic states (3 atoms): 9 s on 8 vCPUs (AMD EPYC).", "RPBE single point of a molecule in our DFT code, with a search for lower electronic states (3 atoms): 7 s on 8 vCPUs (AMD EPYC).", "HSE06-D3(BJ) single point of a molecule in our DFT code, with a search for lower electronic states (3 atoms): 15 s on 8 vCPUs (AMD EPYC).", "ωB97M-V single point of a molecule in our DFT code, with a search for lower electronic states (3 atoms): 45 s on 8 vCPUs (AMD EPYC).", "rev-vdW-DF2 single points on 3 structures in our DFT code, with a search for lower electronic states (116 atoms): 224 s on 16 vCPUs (Intel Xeon).", "RPBE single points on 3 structures in our DFT code, with a search for lower electronic states (116 atoms): 104 s on 16 vCPUs (Intel Xeon).", "HSE06-D3(BJ) single points on 3 structures in our DFT code, with a search for lower electronic states (116 atoms): 568 s on 16 vCPUs (AMD EPYC).", "ωB97M-V single points on 3 structures in our DFT code, with a search for lower electronic states (116 atoms): 3,088 s on 16 vCPUs (Intel Xeon).", "r²SCAN+rVV10 force constants by finite differences in our DFT code, 4 runs (113 to 116 atoms): 581 to 1,068 s each on 16 vCPUs (AMD EPYC, Intel Xeon).", "r²SCAN+rVV10 force constants by finite differences in our DFT code (3 atoms): 49 s on 8 vCPUs (AMD EPYC)."]}